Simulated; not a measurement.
{"formula": "Ti3AlC2", "space_group": "P6_3/mmc", "property": "lattice thermal conductivity", "of": {"temperature_K": 600}, "method": {"name": "the phonons' Boltzmann equation with three-phonon, four-phonon and isotope scattering but none by electrons, and wave-like tunnelling between branches, on forces from r²SCAN", "program": "The DFT code, phono3py 4.13 and FourPhonon 1.3, with our own scripts for the force constants", "known_error": "In our test on six metals, against the lattice's part in published calculations that have the electrons' scattering, three came within 15% and three were about 2 to 4 times too high, and four carbides and nitrides that we checked for their high values were 4 to 9 times too high."}, "notes": ["The crystal is taken as perfectly ordered, and any mixing of its elements on one kind of site, as in a solid solution, would usually lower the conductivity, and greatly if their masses differ widely.", "The conductivity is a mean over directions, for the perfect lattice as it is at 0 K, whether or not that survives to this temperature.", "The force constants were fitted to the forces in 62 randomly displaced supercells, without the long-range forces of Born charges, which need a gap.", "In r²SCAN the crystal has no gap, or one of under 0.1 eV. Heat that electrons carry, which is most of a good metal's, is left out, and so is their scattering of phonons. In our test, InAs, InSb and black phosphorus, whose calculated gaps are under 0.1 eV, came within 13% of their measured conductivities. Cu, TiC and θ-TaN came within 15% of the lattice's part in published calculations that have that scattering, but W was 4 times as high. Al was about 2 to 3.5 times as high as published even without it.", "The strongest bonds set the cubic forces' share, which says little of a loosely held atom.", "The carriers' medians are weighted by the heat that each mode carries, and that of the free path needn't be the product of the other two. These medians follow whichever modes still carry the heat, so more scattering can raise them.", "The carriers' speed along a direction is only its part that way, and the figures that name no direction are of the mean.", "Branches are counted from the lowest at each wavevector.", "The phonons' mesh has 675 wavevectors, and a listed mode's share of the heat is that of all its equivalent wavevectors together. The modes nearest Γ also stand for the longer waves that the mesh misses, so their shares, and those of the lowest frequencies, depend on the mesh.", "Tunnelling between branches is in the conductivity, and is left out of the shares of the heat and of the medians. Tunnelling isn't calculated again for any figure in grains, with one isotope or without four-phonon scattering.", "The grains' walls are taken to scatter every phonon.", "The heat capacity and the diffusivity too are the vibrations' alone.", "The supercells' electrons are smeared by 0.2 eV, which weakens any anomaly that comes from the Fermi surface.", "Wavevectors q are in the reciprocal axes of the conventional cell."], "values": {"conductivity_W_per_m_K": 15, "conductivity_by_axis_W_per_m_K": {"a": 19, "b": 19, "c": 8.3}, "isotopically_pure_conductivity_W_per_m_K": 16, "conductivity_in_100_nm_grains_W_per_m_K": 12, "lattice_thermal_diffusivity_mm2_per_s": 5.1, "isochoric_heat_capacity_MJ_per_m3_K": 3.01, "heat_carriers": {"median_free_path_nm": 20, "median_speed_km_per_s": 3.4, "median_lifetime_ps": 5.8, "percent_of_heat_capacity_that_carries_half_the_heat": 4.2}, "heat_carriers_along_the_best_direction": {"median_speed_km_per_s": 2.7, "median_lifetime_ps": 5.7, "percent_of_heat_capacity_that_carries_half_the_heat": 2.7}, "heat_carriers_along_the_worst_direction": {"median_speed_km_per_s": 2.4, "median_lifetime_ps": 6.1, "percent_of_heat_capacity_that_carries_half_the_heat": 1.3}, "frequency_below_which_heat_is_carried_cm-1": {"50%": 193, "90%": 275}, "percent_of_heat_by_frequency_cm-1": {"0 to 50": 5, "50 to 100": 18, "100 to 150": 13, "150 to 200": 16, "200 to 250": 28, "250 to 300": 14, "300 to 350": 4, "over 350": 2}, "percent_of_heat_by_branch": {"1": 8, "2": 9, "3": 9, "4": 5, "5": 14, "6": 7, "7 to 36": 47}, "modes_that_carry_the_most_heat": [{"branch": 3, "at": "q = (1/15, 0, 0)", "equivalent_wavevectors": 6, "frequency_cm-1": 77, "speed_km_per_s": 8.8, "lifetime_ps": 15, "percent_of_heat": 3.8}, {"branch": 5, "at": "q = (1/15, 0, 1/3)", "equivalent_wavevectors": 12, "frequency_cm-1": 90, "speed_km_per_s": 8.2, "lifetime_ps": 7.3, "percent_of_heat": 2.6}, {"branch": 2, "at": "q = (1/15, 0, 0)", "equivalent_wavevectors": 6, "frequency_cm-1": 48, "speed_km_per_s": 5.6, "lifetime_ps": 23, "percent_of_heat": 2.3}, {"branch": 1, "at": "q = (1/15, 0, 1/3)", "equivalent_wavevectors": 12, "frequency_cm-1": 57, "speed_km_per_s": 5.2, "lifetime_ps": 15, "percent_of_heat": 2.2}, {"branch": 2, "at": "q = (1/15, 0, 1/3)", "equivalent_wavevectors": 12, "frequency_cm-1": 58, "speed_km_per_s": 5.5, "lifetime_ps": 11, "percent_of_heat": 1.7}, {"branch": 1, "at": "q = (1/15, 0, 0)", "equivalent_wavevectors": 6, "frequency_cm-1": 46, "speed_km_per_s": 5.5, "lifetime_ps": 16, "percent_of_heat": 1.5}, {"branch": 10, "at": "q = (2/15, 1/15, 1/3)", "equivalent_wavevectors": 24, "frequency_cm-1": 193, "speed_km_per_s": 4.6, "lifetime_ps": 9.8, "percent_of_heat": 1.5}, {"branch": 3, "at": "q = (0, 0, 1/3)", "equivalent_wavevectors": 2, "frequency_cm-1": 50, "speed_km_per_s": 8.2, "lifetime_ps": 21, "percent_of_heat": 1.1}], "heat_capacity_weighted_anharmonic_linewidth_percent_of_frequency": 1.1, "cubic_forces_at_classical_thermal_displacements_percent_of_harmonic": 17, "four_phonon_percent_of_heat_carrying_phonons_scattering": 14, "tunnelling_percent_of_conductivity": 2}, "structure": {"cell": {"a": 3.069, "c": 18.631}, "sites": [["Ti", "2a", 0, 0, 0], ["Ti", "4f", "1/3", "2/3", 0.1271], ["Al", "2b", 0, 0, 0.25], ["C", "4f", "1/3", "2/3", 0.5694]], "relaxed_in": "r²SCAN", "starting_structure": "a calculated one from the Materials Project"}, "ground_state": {"method": "r²SCAN", "program": "dft", "energy_above_hull_meV_per_atom": 0, "magnetic_order": "none"}, "notes_on_the_results": {"notes": ["The conductivity would be 25% higher without four-phonon scattering, and 4% lower in the relaxation-time approximation.", "Our own correction for the longest sound waves, which phono3py's mesh samples poorly, gives 7% of the conductivity.", "A separate calculation of its harmonic spectrum, by frozen waves, found no imaginary mode at its own wavevectors."]}, "run_times": {"this_property": ["Drawing of randomly displaced supercells: 1 s on 4 vCPUs (Intel Xeon).", "r²SCAN single point, 66 runs: from 12 s (36 atoms, 48 k-points) to 98 s (60 atoms, 70 k-points) on 16 vCPUs, summing to 45 min.", "phono3py and FourPhonon, phonon Boltzmann transport with three-phonon scattering and randomly sampled four-phonon processes, after a fit of force constants to given forces (12 atoms, 675 three-phonon q-points): 2.6 min on 16 vCPUs (Intel Xeon).", "Together these used 13 vCPU-hours."]}}